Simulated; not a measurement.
{"formula": "Al2O3", "space_group": "Pna2_1", "property": "spin–orbit splittings at the band edges", "method": {"name": "r²SCAN with spin–orbit coupling", "program": "dft", "known_error": "In our tests on 11 semiconductors with no atom heavier than tellurium, r²SCAN's split-off energies were typically 5% under the measured ones (in Carrier and Wei, arXiv:cond-mat/0403409), while its gaps are usually too narrow, and its spin splittings have had only one test against measurement (Sakano et al., arXiv:1205.3005)."}, "notes": ["The bands, and so the gap, were made self-consistent with spin–orbit coupling, with no atom moved.", "The remaining notes are on the crystal's structure and ground state.", "A real form can lie above another if it is made at high pressure or temperature. DFT can also misrank two forms, as r²SCAN puts rutile above anatase, and hcp Co above bcc.", "The gap in r²SCAN is typically 20 to 30% too narrow, by our tests."], "structure": {"cell": {"a": 4.837, "b": 8.311, "c": 8.937}, "sites": [["Al", "4a", 0.1733, 0.0305, 0], ["Al", "4a", 0.1838, 0.66, 0.0098], ["Al", "4a", 0.1862, 0.346, 0.788], ["Al", "4a", 0.1771, 0.3476, 0.2007], ["O", "4a", 0.0206, 0.8243, 0.1288], ["O", "4a", 0.0214, 0.4881, 0.6353], ["O", "4a", 0.0186, 0.1685, 0.1411], ["O", "4a", 0.1566, 0.6686, 0.3742], ["O", "4a", 0.1568, 0.999, 0.4053], ["O", "4a", 0.1566, 0.3388, 0.3996]], "relaxed_in": "r²SCAN", "starting_structure": "a measured one from the Crystallography Open Database"}, "values": {"r²SCAN_gap_without_the_coupling_eV": 5.99, "r²SCAN_gap_with_the_coupling_eV": 5.99, "valence_top_at": "Γ", "conduction_bottom_at": "Γ", "valence_spin_splitting_meV": 0, "valence_spin_splitting_coefficient_α_eV_Å": "under 0.05", "conduction_spin_splitting_meV": 0, "conduction_spin_splitting_coefficient_α_eV_Å": "under 0.05"}, "measured": ["Measured on Al2O3 (R-3c): band gap 9.0 eV.", "Measured on Al2O3 (phase not stated): band gap 8.7 eV.", "Measured on Al2O3 (α, R-3c): band gap 8.8 eV (direct)."], "ground_state": {"method": "r²SCAN", "program": "dft", "energy_above_hull_meV_per_atom": 24, "magnetic_order": "none"}, "notes_on_the_results": {"notes": ["Without the coupling, neither edge is a threefold level that lies clear of the other bands, so no split-off energy is given.", "Spins at the valence edge: the band's two branches lie within 1 meV of each other. Near Γ they have no splitting that is linear in k, or one with a coefficient under 0.05 eV Å.", "Spins at the conduction edge: the band's two branches lie within 1 meV of each other. Near Γ they have no splitting that is linear in k, or one with a coefficient under 0.05 eV Å.", "The remaining notes are on the crystal's structure and ground state.", "The crystal lies 24 meV per atom above another structure of this formula, a measured one (COD 2300448) in space group R-3c."]}, "run_times": {"this_property": ["r²SCAN+SOC single point with band energies (40 atoms, 24 k-points, with a search for the band edges): 10 min on 16 vCPUs (AMD EPYC)."]}}